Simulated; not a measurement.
{"film": "Al3Ti", "face": "Al₃Ti(110)", "precursor": "Ti(CH3CH(CH3)O)4", "co_reactants": ["AlH3(N(CH3)3)"], "about": "A calculated cycle of thermal atomic layer deposition (ALD), in growth on one face of the film itself, so it says nothing of nucleation on another material. Its values are calculated, and use a measurement only where they say so. The precursor and the process may never have been tried, and volatility wasn't calculated. * marks an adsorbed species, (g) a gas and (s) a solid. Formulas show which atoms are joined, and no multiple bonds.", "caveat": "In rev-vdW-DF2's tests of this slab with Cl, CO and an adatom, a finer k-mesh than the energies' moved an energy of adsorption by up to 0.03 eV (1.9%), a wider cell (where the site was the same) by 0.007 eV (0.5%), and more held layers by 0.07 eV (4.5%), where the percentages are of those energies' mean size.", "series": ["Thermal ALD on Al₃Ti(110) with AlH3(N(CH3)3), in which the metal's precursor changes", "Thermal ALD on Al₃Ti(110) from Ti(CH3CH(CH3)O)4, in which the co-reactant changes", "Thermal ALD from Ti(CH3CH(CH3)O)4 and AlH3(N(CH3)3), in which the film or its face changes"], "conditions": "Ti(CH3CH(CH3)O)4 at 10 Pa for 2 s, then AlH3(N(CH3)3) at 100 Pa for 10 s, each followed by 5 s in vacuum.", "method": {"slab": "The slab was cut from the crystal at rev-vdW-DF2's lattice (a = 3.833, c = 8.610 Å), and is 8.1 Å thick, with its lowest 57% of atoms held and Al outermost. In rev-vdW-DF2 it had the lowest surface energy of 23 endings of 9 low-index faces that aren't polar, each in its smallest cell, at chemical potentials midway between those of the film's equilibria with its two neighbouring solids.", "dft": "Plane-wave PAW DFT in our DFT code. Each adsorbed fragment and each step was calculated alone on a slab about 11 to 14 Å wide. Learned potentials proposed poses and paths, and rev-vdW-DF2 gave the structures and the adsorbates' harmonic vibrations. r²SCAN+rVV10, optB88-vdW and RPBE are single points on those. optB88-vdW is close kin to rev-vdW-DF2, so their agreement shows little. RPBE has no dispersion, and can leave a molecule unbound on those structures, which acts as a false barrier to its landing, so its kinetics means little for bulky precursors.", "network": "The steps were listed by rule: the loss of each ligand, the scissions of small fragments, chosen transfers of H and of ligands, and the ways to volatile products. A step outside that list may be faster. A metal complex or silane that any of our cycles doses is taken only in the pose in which it lands, even where a step makes it on the face. Some have a form that is lower by 0.2 to about 2 eV, so such a step can be far too slow. A larger ligand breaks down only by the one or two routes that a rough search with the learned potential PET-MAD found easiest, and takes H in one order. That choice matters: for one Ru precursor, adding other cycles' carbon fragments cut the growth 7 to 600 times, and the precursor's own deposition thousands of times. The co-reactant by itself runs on all this cycle's steps, which depend on the precursor's ligands, so its own deposit, and whether growth counts as self-limited, can differ greatly between cycles on one face.", "rates": "Harmonic transition-state theory, on the adsorbates' own modes less a saddle's lowest, with those under 50 cm⁻¹ raised to that, and ideal gases with their full entropy. There's no tunnelling, and equivalent paths count once. Diffusion and a molecule's landing in its adsorbed state are assumed to have no barrier. An atom joins or leaves a solid, with no barrier, as a bare adatom. On a flat face a lone one usually lies well above the solid, so the last ligand may leave more easily at a real step or island. A metal atom can also do so with one of the face's O, as at a kink, and in a further run with one halogen. Either can give etching, which may or may not be real. Where DFT's layers of a compound film's own elements, or of Al or Zn, gather into islands, atoms also pass straight between those and the solids, which can speed etching as well as growth, though a step's values are a lone adatom's. Other atoms first have to leave theirs.", "simulation": "Our own mean-field rate equations, with 15 sites a nm² and nothing fitted to measurements, ran from the clean face for up to 100 cycles. Residues can go on building up for thousands, so even a growth that isn't marked as still changing may later fall, or stop. By-products never return, one with a metal, Si or B but no C or H leaves no faster than its vapour pressure in that functional allows (where it isn't also a reactant, and the calculated solids and 100 Pa of O2 can make it up; RPBE's is often many powers of ten above the others', and can give false etching), and the face keeps its structure. In a cycle, residues stay on top and block the face, and a solid that their chemical potentials favour is only noted. The precursor was also run by itself, on the steps that all its cycles on this face share, and once more with its metal's carbides, nitrides, oxides and phosphides free to grow and one atomic layer of the film within reach. Any carbon of its own can also become graphite, with no barrier, in a third such run, and in no other. In those three its own O, and its N except on a nitride, are crowded as its other fragments are. No other solid has a surface of its own, so the model can miss the growth of an oxide that ends a real window. The cycles ended sooner only where they repeated exactly, or were very slow to integrate. Any others are marked as still changing if their deposit varied by over 5% plus 0.005 atoms a nm² in the last 30, unless they swing. A swing's mean can depend on the time steps. The metal and each calculated compound of the film's two elements can grow, with no barrier to nucleation or to mixing, though a bare metal atom reaches a compound only through its pure solid, and one atomic layer of the earlier film can react in each cycle, or in the whole of a reactant's run by itself. Many windows rest on that depth. Bare foreign adatoms that are under 1e-20 a site name no solid, unless the face also holds islands of them, or bare carbon chains.", "crowding": "A fragment's binding weakens as in DFT's layers of it, or of one with the same two or more atoms other than H, and steeply beyond the densest, which a small cell can make too sharp for a large ligand. Any other, and NH3, is raised by the layer's spreading pressure times its van der Waals footprint, and if it's volatile by at most its binding. Any attraction in DFT's layers is left out, unless single atoms gather into islands. A gas with a calculated vapour pressure counts as volatile above 1e-4 Pa, a sharp switch that can itself start or stop the growth. Only this cycle's own layers lend their curves, so another cycle on this face may crowd the same fragment differently. A molecule that may lie on top of the layer takes almost no room, so one that evaporates slowly can pile up past a layer. A metal complex's saddle is raised as its reactants are, and any other by the mean of its two sides. There are no hydrogen bonds between unlike species, so NH3 and H2O are hindered too much. In 5678 of our rev-vdW-DF2 calculations of a fragment or a saddle in a layer of another, made after this rule was chosen, the mean rise was 0.52 eV, and 0.80 eV by this rule, whose mean error was 0.50 eV (77% of the rises' mean size). 40% of those layers were of O, CO, Cl or F, and 75% on pure metals. A full layer can jam, since a step's products need their whole size in it, which can give a false lack of growth. Growth can be very sensitive to those sizes: making one residue 7% smaller cut one cycle's a hundredfold, and giving fragments that differ only in H their own sizes, in place of one, moved some onsets by over 200 K, in several functionals alike. The model also assumes that H crowds only H, that bare metal atoms crowd only each other, that a co-reactant's own O, N, halogen, Si, B, Al or Zn species crowd only each other (but for O beside a halide or oxide precursor), and that all the rest crowd each other. In DFT's layers those groups do crowd each other. The assumption stands in for a real layer's defects and for reactions on top of it, so the groups' amounts can add up to more than a real face holds. One further run has a single group. Where a layer was calculated in two cells, and its lone fragment binds more strongly in the wider one than in the narrower, that gain is left out, as is any smaller repulsion. Once off its Al, the alane's amine is crowded with the precursor's residues, on its own layer's curve, but is raised by at most its binding."}, "checks_against_measurements": ["This model missed our pass mark against published processes (70% of each outcome right, and temperatures within 50 K, better than guessing their median and 75% in order). So did an earlier version, whose cases guided its changes. It ran at its own doses, on flat faces, and is fitted to no case, but wasn't built blind to any. Growth counted, self-limited or not, at any temperature that the paper tried, unless one foreign solid stayed favoured. The figures are rev-vdW-DF2's. Its new cases are too few for a pass. Of 6 processes that grew the metal, it grew it in 3, but all of those are just old cases with one more dose. In 6 that grew an oxide or a nitride, it grew no metal, but nothing else either. For 7 precursors, its temperatures of decomposition were a mean 219 K from the published ones (42% of the absolute temperature; +162 K with its sign), or 120 K (23%; +40 K) if their carbon can become graphite, against 85 K for guessing their median. Many of the published ones are only upper bounds, and one is disputed. On the old cases, which are no test of the changes, it grew the metal in 19 of the 24 that did (RPBE in 4, and rev-vdW-DF2 in 2 if every adsorbate crowds every other), and wrongly in 3 of the 11 that didn't. It was off by 78 K (16%; +58 K) in 18 lowest reported temperatures of growth, against 47 K for guessing, and by 267 K (50%; +255 K) in 8 of decomposition, or 126 K (24%; +37 K) with graphite, against 86 K. Temperatures outside 50 to 650 °C count as those ends, and without graphite 9 of the 15 precursors didn't decompose below 650 °C. Most of the processes that grew the metal burn the ligands of Ru, Rh or Ir, and none confirms the model's growth from a chloride, or of a silicide or an aluminide.", "Against the tabulated enthalpies of 26 whole reactions of 12 precursors (halides, carbonyls and RuO₄), for each molecule of precursor, the mean absolute error was 1.57 eV (47% of the mean size) in rev-vdW-DF2, 1.59 (47%) in r²SCAN+rVV10, 1.94 (57%) in optB88-vdW and 1.76 (52%) in RPBE. Every one was too far uphill in every method, so the methods' spread doesn't show this error. VASP repeated three of them in all but RPBE, and was a further 0.05 to 0.36 eV uphill (2% to 13% of the error). In rev-vdW-DF2, 93 differences between them of over 0.3 eV (5.1 on average) were 15% off, and 95% had the right sign. So rev-vdW-DF2 missed our pass mark (0.5 eV and 15%). For 3 that burn two precursors' ligands, the mean absolute error was 5.53 eV (8.9% of the mean size) in rev-vdW-DF2, 4.46 (7.1%) in r²SCAN+rVV10, 5.67 (9.1%) in optB88-vdW and 4.88 (7.8%) in RPBE. So rev-vdW-DF2 missed our pass mark (the same).", "Against 15 barriers of small molecules on Ru, Rh, Ir and NiAl, derived from measurements (three are those of functionals that match molecular beams, one of them RPBE), the mean absolute error was 0.41 eV (46% of the mean size) in rev-vdW-DF2, 0.50 (55%) in r²SCAN+rVV10, 0.35 (39%) in optB88-vdW and 0.16 (18%) in RPBE. On average rev-vdW-DF2 put the 7 from the gas 0.56 eV (77%) too low, the 5 splittings on the surface 0.29 eV (31%) too low and the 3 recombinations 0.28 eV (22%) too high. In rev-vdW-DF2, 29 differences between them of over 0.2 eV (0.87 on average) were 58% off, and 86% had the right sign. So rev-vdW-DF2 missed our pass mark (0.2 eV and 25%, with differences under 50% off and 85% right in sign). RPBE met it. Trends between faces are barely tested. No measured case had a halogen, a precursor or a large ligand, or was on Mo or a silicide.", "Against 9 binding energies of H, O and small molecules on Ru, Rh and Ir, derived from measurements, the mean absolute error was 0.33 eV (29% of the mean size) in rev-vdW-DF2, 0.49 (43%) in r²SCAN+rVV10, 0.33 (29%) in optB88-vdW and 0.29 (25%) in RPBE. In rev-vdW-DF2, all of them were too strong. RPBE's error is mostly that of NH₃ and two alkanes, which it binds too weakly or not at all. In rev-vdW-DF2, 7 differences between them of over 0.2 eV (0.61 on average) were 25% off, and 100% had the right sign. So rev-vdW-DF2 missed our pass mark (0.2 eV and 25%, with differences under 50% off and 85% right in sign). Trends between faces are barely tested. No measured case had a halogen, a precursor or a large ligand, or was on Mo or a compound."], "this_network": {"fragments": 88, "steps": {"with a saddle": 137, "with an estimated top": 1, "dropped, since a fragment of theirs falls apart by itself": 1}, "layers": 20}, "how_steps_are_given": "Each functional's list is the reaction energy and the barrier (electronic, in eV), and log10 of the rate constant per second at 200, 300 and 400 °C. All are for the bare face, and count from reactants that lie apart, so crowding changes them. A rate is the constant times each reactant's coverage, and a landing's is for one site at its dose's pressure. The bonds and the prefactor are rev-vdW-DF2's, and the prefactor goes with the electronic barrier at 300 °C. The lists of fastest steps rank only scissions, chosen transfers and desorption, and not additions or most other reverse steps, which may be faster.", "cycle": {"simulation": "rev-vdW-DF2's at 400 °C", "outcome": "the cycles deposit an excess of the co-reactant's metal, with solid Al2O3 favoured; the co-reactant by itself, from the clean face, goes on depositing its own metal", "route": "A closed route for one unit of film, which doesn't run at any useful rate. It's pieced together from the commonest steps in any of that simulation's cycles, with a preference for taking up a co-reactant and for ordinary by-products.", "net": {"reaction": "Ti(CH3CH(CH3)O)4(g) + 3 AlH3(N(CH3)3)(g) → Al3Ti(s) + 3 N(CH3)3(g) + 4 CH3C(CH3)O(g) + 13/2 H2(g)", "electronic energy, and free energy at 200, 300 and 400 °C with each gas at 1 bar, in eV": {"rev-vdW-DF2": [5.67, -1.42, -2.71, -4.01], "r²SCAN+rVV10": [6.18, -0.91, -2.2, -3.5], "optB88-vdW": [6.51, -0.59, -1.88, -3.18], "RPBE": [3.78, -3.32, -4.61, -5.91]}, "agreement": "The functionals agree on the sign at 300 °C, where they differ by up to 2.73 eV, or 96% of its mean size.", "by_other_methods": {"about": "Enthalpy at 298 K, partly from measurement. The gases and the solid's free atoms are in each method, in Gaussians, with rev-vdW-DF2's vibrations. The atoms condense by their elements' measured enthalpies of sublimation (CRC Handbook, 2000), and a compound forms from its elements in rev-vdW-DF2. It has no spin–orbit coupling, whose lowering of a heavy atom would put deposition further downhill. No rate or simulation uses it. Against the tabulated enthalpies of 12 reductions of gaseous halides and oxides by H₂, the mean absolute error was 0.46 eV (20% of the mean size) in ωB97M-V, 0.55 (23%) in ωB97M(2) and 0.35 (15%) in CCSD(T). So ωB97M-V missed our pass mark (0.5 eV and 15%). On the 26 reactions by which the slabs' methods were checked, the mean absolute error was 0.72 eV (21% of the mean size) in ωB97M-V, 0.85 (25%) in ωB97M(2) and 0.32 (9.4%) in CCSD(T). On the 3 that burn ligands, the mean absolute error was 1.68 eV (2.7% of the mean size) in ωB97M-V, 1.68 (2.7%) in ωB97M(2) and 0.32 (2.1%) in CCSD(T) (on the 1 that gave a value). No scored case had Rh or Ir.", "enthalpy_at_25_°C_eV": {"ωB97M-V": 4.94, "ωB97M(2)": 5.36}}}, "doses": [{"dose": "Ti(CH3CH(CH3)O)4", "sum": "Ti(CH3CH(CH3)O)4(g) + 3 Al* → Al3Ti(s) + 4 CH3C(CH3)O(g) + 2 H2(g)", "steps": [{"step": "Ti(CH3CH(CH3)O)4(g) → Ti(CH3CH(CH3)O)4*", "rev-vdW-DF2": [-3.21, 0.0, 3.7, 3.6, 3.6], "r²SCAN+rVV10": [-3.49, 0.0, 3.7, 3.6, 3.6], "optB88-vdW": [-3.47, 0.0, 3.7, 3.6, 3.6], "RPBE": [-0.32, 0.0, -4.0, -4.4, -4.6]}, {"step": "Ti(CH3CH(CH3)O)4* → Ti(CH3CH(CH3)O)3* + CH3CH(CH3)O*", "rev-vdW-DF2": [0.15, 0.76, 5.6, 7.0, 8.0], "r²SCAN+rVV10": [0.19, 0.86, 4.6, 6.2, 7.3], "optB88-vdW": [0.25, 0.78, 5.5, 6.9, 7.9], "RPBE": [-0.54, 0.6, 7.4, 8.5, 9.3], "bonds_at_the_saddle": "Ti–O 2.98 Å", "log10_prefactor": 13.8}, {"step": "Ti(CH3CH(CH3)O)3* → Ti(CH3CH(CH3)O)2* + CH3CH(CH3)O*", "rev-vdW-DF2": [0.5, 0.96, 2.1, 3.9, 5.1], "r²SCAN+rVV10": [0.41, 0.92, 2.5, 4.2, 5.4], "optB88-vdW": [0.51, 0.93, 2.5, 4.2, 5.4], "RPBE": [0.39, 1.03, 1.4, 3.2, 4.6], "bonds_at_the_saddle": "Ti–O 2.87 Å", "log10_prefactor": 12.3}, {"step": "Ti(CH3CH(CH3)O)2* → Ti(CH3CH(CH3)O)(CH3C(CH3)O)* + H*", "times": "4", "rev-vdW-DF2": [0.65, 0.89, 4.0, 5.4, 6.4], "r²SCAN+rVV10": [0.74, 1.04, 2.5, 4.2, 5.3], "optB88-vdW": [0.65, 0.94, 3.5, 5.0, 6.1], "RPBE": [0.9, 1.07, 2.1, 3.8, 5.1], "bonds_at_the_saddle": "C–H 1.59 Å", "log10_prefactor": 13.3}, {"step": "Ti(CH3CH(CH3)O)(CH3C(CH3)O)* → Ti(CH3CH(CH3)O)* + CH3C(CH3)O*", "times": "4", "rev-vdW-DF2": [1.06, 1.35, -1.7, 0.9, 2.6], "r²SCAN+rVV10": [1.04, 1.37, -1.8, 0.7, 2.5], "optB88-vdW": [1.07, 1.34, -1.5, 1.0, 2.7], "RPBE": [0.85, 1.27, -0.8, 1.6, 3.3], "bonds_at_the_saddle": "Ti–O 3.87 Å", "log10_prefactor": 12.7}, {"step": "Ti(CH3CH(CH3)O)* → Ti* + CH3CH(CH3)O*", "rev-vdW-DF2": [0.66, 0.97, 2.2, 4.0, 5.2], "r²SCAN+rVV10": [0.7, 1.07, 1.2, 3.1, 4.5], "optB88-vdW": [0.62, 0.93, 2.6, 4.3, 5.5], "RPBE": [0.97, 1.31, -1.4, 1.0, 2.7], "bonds_at_the_saddle": "Ti–O 2.79 Å", "log10_prefactor": 12.5}, {"step": "Ti(CH3CH(CH3)O)* + CH3CH(CH3)O* → Ti(CH3CH(CH3)O)2*", "times": "3", "rev-vdW-DF2": [-0.76, 0.37, 8.7, 9.3, 9.8], "r²SCAN+rVV10": [-0.72, 0.48, 7.5, 8.4, 9.0], "optB88-vdW": [-0.8, 0.34, 9.0, 9.6, 10.0], "RPBE": [-0.4, 0.62, 6.1, 7.2, 8.0], "bonds_at_the_saddle": "Ti–O 3.01 Å", "log10_prefactor": 12.6}, {"step": "CH3C(CH3)O* → CH3C(CH3)O(g)", "times": "4", "rev-vdW-DF2": [1.19, 1.19, 6.3, 8.4, 9.9], "r²SCAN+rVV10": [1.22, 1.22, 6.0, 8.2, 9.7], "optB88-vdW": [1.33, 1.33, 4.9, 7.3, 8.9], "RPBE": [0.09, 0.09, 13.0, 13.1, 13.1], "log10_prefactor": 18.9}, {"step": "2 H* → H2*", "times": "2", "note": "Its top is the highest of several saddles.", "rev-vdW-DF2": [0.25, 0.7, 6.2, 7.6, 8.6], "r²SCAN+rVV10": [0.32, 0.78, 5.4, 7.0, 8.1], "optB88-vdW": [0.21, 0.68, 6.4, 7.8, 8.8], "RPBE": [-0.02, 0.54, 7.9, 9.1, 9.9], "bonds_at_the_saddle": "H–H 0.78 Å", "log10_prefactor": 13.8}, {"step": "H2* → H2(g)", "times": "2", "rev-vdW-DF2": [0.05, 0.05, 11.3, 11.2, 11.1], "r²SCAN+rVV10": [0.05, 0.05, 11.3, 11.2, 11.2], "optB88-vdW": [0.06, 0.06, 11.1, 11.1, 11.0], "RPBE": [-0.01, 0.0, 11.9, 11.8, 11.6], "log10_prefactor": 11.7}, {"step": "Ti* → Ti(s)", "reaction_energy_eV": {"rev-vdW-DF2": -0.8, "r²SCAN+rVV10": -0.58, "optB88-vdW": -0.79, "RPBE": -0.67}}, {"step": "1/3 Ti(s) + Al* → 1/3 Al3Ti(s)", "times": "3", "reaction_energy_eV": {"rev-vdW-DF2": -0.56, "r²SCAN+rVV10": -0.66, "optB88-vdW": -0.54, "RPBE": -0.55}}]}, {"dose": "AlH3(N(CH3)3)", "sum": "3 AlH3(N(CH3)3)(g) → 3 Al* + 3 N(CH3)3(g) + 9/2 H2(g)", "steps": [{"step": "AlH3(N(CH3)3)(g) → AlH3(N(CH3)3)*", "times": "3", "rev-vdW-DF2": [-1.46, 0.0, 4.9, 4.9, 4.9], "r²SCAN+rVV10": [-1.67, 0.0, 4.9, 4.9, 4.9], "optB88-vdW": [-1.39, 0.0, 4.9, 4.9, 4.9], "RPBE": [-0.62, 0.0, 4.9, 4.9, 4.7]}, {"step": "AlH3(N(CH3)3)* → AlH2(N(CH3)3)* + H*", "times": "3", "rev-vdW-DF2": [-0.16, 0.06, 13.0, 13.0, 13.1], "r²SCAN+rVV10": [-0.19, 0.06, 13.0, 13.0, 13.1], "optB88-vdW": [-0.12, 0.11, 12.3, 12.5, 12.6], "RPBE": [-0.11, 0.15, 11.9, 12.1, 12.3], "bonds_at_the_saddle": "Al–H 2.17 Å", "log10_prefactor": 13.5}, {"step": "AlH2(N(CH3)3)* → AlH(N(CH3)3)* + H*", "times": "3", "rev-vdW-DF2": [0.18, 0.42, 9.3, 10.0, 10.5], "r²SCAN+rVV10": [0.2, 0.48, 8.5, 9.4, 10.0], "optB88-vdW": [0.22, 0.46, 8.8, 9.6, 10.2], "RPBE": [0.23, 0.51, 8.3, 9.2, 9.8], "bonds_at_the_saddle": "Al–H 2.09 Å", "log10_prefactor": 13.6}, {"step": "AlH(N(CH3)3)* → Al(N(CH3)3)* + H*", "times": "3", "rev-vdW-DF2": [0.15, 0.51, 7.4, 8.3, 9.0], "r²SCAN+rVV10": [0.1, 0.58, 6.6, 7.7, 8.5], "optB88-vdW": [0.19, 0.49, 7.6, 8.5, 9.1], "RPBE": [0.11, 0.5, 7.5, 8.4, 9.1], "bonds_at_the_saddle": "Al–H 3.40 Å", "log10_prefactor": 12.8}, {"step": "Al(N(CH3)3)* → Al* + N(CH3)3*", "times": "3", "rev-vdW-DF2": [-0.16, 0.51, 8.4, 9.3, 9.9], "r²SCAN+rVV10": [-0.02, 0.73, 6.1, 7.4, 8.3], "optB88-vdW": [-0.18, 0.48, 8.7, 9.6, 10.1], "RPBE": [-0.02, 0.36, 9.9, 10.6, 11.0], "bonds_at_the_saddle": "Al–N 3.14 Å", "log10_prefactor": 13.8}, {"step": "N(CH3)3* → N(CH3)3(g)", "times": "3", "rev-vdW-DF2": [1.04, 1.04, 6.6, 8.3, 9.4], "r²SCAN+rVV10": [1.13, 1.13, 5.7, 7.5, 8.8], "optB88-vdW": [1.1, 1.1, 6.0, 7.8, 9.0], "RPBE": [0.27, 0.27, 13.0, 13.1, 13.1], "log10_prefactor": 17.4}, {"step": "2 H* → H2*", "times": "9/2", "values": "as above"}, {"step": "H2* → H2(g)", "times": "9/2", "values": "as above"}]}]}, "competing_reactions": {"fastest_steps_of_each_reactant_and_ligand": {"Ti(CH3CH(CH3)O)4*": [{"step": "Ti(CH3CH(CH3)O)4* → Ti(CH3CH(CH3)O)3* + CH3CH(CH3)O*", "values": "as above"}, {"step": "Ti(CH3CH(CH3)O)4* → Ti(CH3CH(CH3)O)3(CH3C(CH3)O)* + H*", "rev-vdW-DF2": [0.53, 1.69, -2.7, 0.1, 2.1], "r²SCAN+rVV10": [0.59, 1.77, -3.6, -0.6, 1.5], "optB88-vdW": [0.54, 1.74, -3.3, -0.3, 1.7], "RPBE": [0.74, 1.8, -3.9, -0.9, 1.3], "bonds_at_the_saddle": "C–H 1.71 Å", "log10_prefactor": 14.9}, {"step": "Ti(CH3CH(CH3)O)4* + H* → Ti(CH3CH(CH3)O)3* + CH3CH(CH3)OH*", "note": "Its top is the highest of several saddles.", "rev-vdW-DF2": [1.03, -6.3, -2.8, -0.2], "r²SCAN+rVV10": [1.07, 2.0, -7.1, -3.4, -0.8], "optB88-vdW": [1.18, 1.98, -6.9, -3.2, -0.6], "RPBE": [0.06, 1.64, -3.3, -0.3, 1.9], "bonds_at_the_saddle": "Ti–O 2.07 Å, O–H 1.29 Å", "log10_prefactor": 14.2}, {"step": "Ti(CH3CH(CH3)O)4* → Ti(CH3CH(CH3)O)4(g)", "rev-vdW-DF2": [3.21, 3.21, -10.1, -4.3, -0.2], "r²SCAN+rVV10": [3.49, 3.49, -13.0, -6.7, -2.3], "optB88-vdW": [3.47, 3.47, -12.9, -6.6, -2.2], "RPBE": [0.32, 0.32, 13.0, 13.1, 13.1], "log10_prefactor": 23.9}], "AlH3(N(CH3)3)*": [{"step": "AlH3(N(CH3)3)* → AlH2(N(CH3)3)* + H*", "values": "as above"}, {"step": "AlH3(N(CH3)3)* → AlH3* + N(CH3)3*", "rev-vdW-DF2": [-0.12, 0.57, 7.4, 8.5, 9.2], "r²SCAN+rVV10": [-0.08, 0.7, 6.1, 7.3, 8.2], "optB88-vdW": [-0.14, 0.54, 7.7, 8.7, 9.4], "RPBE": [-0.12, 0.46, 8.6, 9.4, 10.0], "bonds_at_the_saddle": "Al–N 2.77 Å", "log10_prefactor": 13.5}, {"step": "AlH3(N(CH3)3)* → AlH3(N(CH3)3)(g)", "rev-vdW-DF2": [1.46, 1.46, 2.7, 5.3, 7.1], "r²SCAN+rVV10": [1.67, 1.67, 0.4, 3.4, 5.5], "optB88-vdW": [1.39, 1.39, 3.5, 6.0, 7.7], "RPBE": [0.62, 0.62, 11.6, 12.6, 13.1], "log10_prefactor": 18.1}], "CH3CH(CH3)O*": [{"step": "CH3CH(CH3)O* → CH3CHCH3* + O*", "rev-vdW-DF2": [-0.67, 0.72, 6.8, 8.0, 8.8], "r²SCAN+rVV10": [-0.62, 0.82, 5.7, 7.1, 8.0], "optB88-vdW": [-0.78, 0.66, 7.4, 8.5, 9.3], "RPBE": [-0.55, 0.93, 4.5, 6.1, 7.2], "bonds_at_the_saddle": "C–O 2.17 Å", "log10_prefactor": 14.3}, {"step": "CH3CH(CH3)O* → CH3C(CH3)O* + H*", "rev-vdW-DF2": [0.95, 1.61, -1.7, 0.9, 2.8], "r²SCAN+rVV10": [1.06, 1.72, -2.9, 0.0, 2.0], "optB88-vdW": [0.92, 1.67, -2.3, 0.5, 2.4], "RPBE": [1.36, 1.72, -2.9, 0.0, 2.0], "bonds_at_the_saddle": "C–H 1.85 Å", "log10_prefactor": 15.1}], "N(CH3)3*": [{"step": "N(CH3)3* → N(CH3)3(g)", "values": "as above"}, {"step": "N(CH3)3* → CH3N(CH2)CH3* + H*", "rev-vdW-DF2": [0.29, 1.57, -2.2, 0.4, 2.3], "r²SCAN+rVV10": [0.31, 1.63, -2.8, -0.1, 1.8], "optB88-vdW": [0.28, 1.63, -2.8, -0.1, 1.9], "RPBE": [0.49, 1.72, -3.8, -0.9, 1.2], "bonds_at_the_saddle": "C–H 1.52 Å", "log10_prefactor": 14.2}]}, "the_precursor_alone": {"about": "One dose and purge of the precursor on the clean face at 400 °C, in rev-vdW-DF2's simulation.", "gases_given_off_less_taken_up_per_nm2": {"CH3CHCH2(g)": 15, "H2(g)": 9.3, "Ti(CH3CH(CH3)O)4(g)": -4.2, "CH3CH2CH3(g)": 0.78, "CH3CCH(g)": 0.23}, "left_on_each_nm2": {"O*": 17, "C*": 1.4}, "one_of_its_routes": "1/2 Al3Ti(s) + Ti(CH3CH(CH3)O)4(g) → 3/2 TiAl(s) + 4 CH3CHCH2(g) + 2 H2(g) + 4 O*", "steps": [{"step": "Ti(CH3CH(CH3)O)4(g) → Ti(CH3CH(CH3)O)4*", "values": "as above"}, {"step": "Ti(CH3CH(CH3)O)4* → Ti(CH3CH(CH3)O)3* + CH3CH(CH3)O*", "values": "as above"}, {"step": "Ti(CH3CH(CH3)O)3* → Ti(CH3CH(CH3)O)2* + CH3CH(CH3)O*", "values": "as above"}, {"step": "Ti(CH3CH(CH3)O)2* → Ti(CH3CH(CH3)O)* + CH3CH(CH3)O*", "rev-vdW-DF2": [0.76, 1.13, 0.9, 3.0, 4.4], "r²SCAN+rVV10": [0.72, 1.2, 0.2, 2.4, 4.0], "optB88-vdW": [0.8, 1.14, 0.8, 2.9, 4.4], "RPBE": [0.4, 1.01, 2.2, 4.0, 5.4], "bonds_at_the_saddle": "Ti–O 3.01 Å", "log10_prefactor": 12.9}, {"step": "Ti(CH3CH(CH3)O)* → Ti* + CH3CH(CH3)O*", "values": "as above"}, {"step": "CH3CH(CH3)O* → CH3CHCH3* + O*", "times": "4", "values": "as above"}, {"step": "CH3CHCH3* → CH3CHCH2* + H*", "times": "4", "rev-vdW-DF2": [0.51, 1.26, 1.1, 3.2, 4.7], "r²SCAN+rVV10": [0.53, 1.31, 0.6, 2.8, 4.3], "optB88-vdW": [0.53, 1.33, 0.4, 2.6, 4.2], "RPBE": [0.85, 1.41, -0.5, 1.9, 3.5], "bonds_at_the_saddle": "C–H 1.58 Å", "log10_prefactor": 14.3}, {"step": "CH3CHCH2* → CH3CHCH2(g)", "times": "4", "rev-vdW-DF2": [0.41, 0.41, 13.0, 13.1, 13.1], "r²SCAN+rVV10": [0.43, 0.43, 13.0, 13.1, 13.1], "optB88-vdW": [0.45, 0.45, 13.0, 13.1, 13.1], "RPBE": [-0.38, 0.0, 13.0, 13.1, 13.1], "log10_prefactor": 16.7}, {"step": "2 H* → H2*", "times": "2", "values": "as above"}, {"step": "H2* → H2(g)", "times": "2", "values": "as above"}, {"step": "Ti* → Ti(s)", "values": "as above"}, {"step": "1/2 Al3Ti(s) → 1/2 TiAl(s) + Al*", "reaction_energy_eV": {"rev-vdW-DF2": 0.42, "r²SCAN+rVV10": 0.49, "optB88-vdW": 0.39, "RPBE": 0.41}}, {"step": "Ti(s) + Al* → TiAl(s)", "reaction_energy_eV": {"rev-vdW-DF2": -0.86, "r²SCAN+rVV10": -0.98, "optB88-vdW": -0.83, "RPBE": -0.83}}]}, "by_thermodynamics": {"about": "Each reactant's most favourable overall reaction by itself or with the film, whatever its rate, among the calculated solids and this network's gases, by rev-vdW-DF2's free energy at 300 °C.", "Ti(CH3CH(CH3)O)4": {"reaction": "11 Al3Ti(s) + Ti(CH3CH(CH3)O)4(g) → 4/3 Al2O3(s) + 12 TiC(s) + 91/3 Al(s) + 14 H2(g)", "electronic energy, and free energy at 200, 300 and 400 °C with each gas at 1 bar, in eV": {"rev-vdW-DF2": [-8.76, -19.24, -20.73, -22.24], "r²SCAN+rVV10": [-8.82, -19.31, -20.8, -22.31], "optB88-vdW": [-9.65, -20.14, -21.63, -23.14], "RPBE": [-2.37, -12.86, -14.35, -15.86]}, "agreement": "The functionals agree on the sign at 300 °C, where they differ by up to 7.28 eV, or 38% of its mean size."}, "AlH3(N(CH3)3)": {"reaction": "3 Al3Ti(s) + AlH3(N(CH3)3)(g) → AlN(s) + 3 TiC(s) + 9 Al(s) + 6 H2(g)", "electronic energy, and free energy at 200, 300 and 400 °C with each gas at 1 bar, in eV": {"rev-vdW-DF2": [-2.67, -6.53, -7.11, -7.7], "r²SCAN+rVV10": [-2.65, -6.51, -7.09, -7.68], "optB88-vdW": [-2.82, -6.68, -7.26, -7.85], "RPBE": [-1.25, -5.11, -5.69, -6.28]}, "agreement": "The functionals agree on the sign at 300 °C, where they differ by up to 1.57 eV, or 23% of its mean size."}}, "decomposition_in_the_gas": {"method": "Single points in Gaussian bases in our DFT code, on PBE0-D3(BJ) structures, for the single steps that a search with the learned potential OrbMol-v2 found likeliest. Saddles have transition-state theory's rates, and bonds that break without one a ceiling, from rejoining at every collision. The rates are for 10 Pa of the vapour in 100 Pa of N2, and are forward ones alone, so less is lost where the products rejoin. Surfaces, chains and routes of several steps aren't counted, and can be far faster. Against 5 measured rates of silanes' and aluminium alkyls' eliminations at high pressure, the rates were off by a mean factor of 18.1 in ωB97M-V, 19.8 in PBE0-D3(BJ) and 86.0 in r²SCAN-D4. As free-energy barriers, in ωB97M-V, 8 differences between them of over 0.2 eV (0.68 on average) were 29% off, and 100% had the right sign. So ωB97M-V missed our pass mark (tenfold, with differences under 50% off and 85% right in sign). No transition metal's rate was checked, nor the slowing at low pressure. These rates aren't in the simulation.", "Ti(CH3CH(CH3)O)4": {"fastest_at_400_°C": "Ti(CH3CH(CH3)O)4 → TiH(CH3CH(CH3)O)3 + CH3C(CH3)O", "log10 of the calculated channels' forward rate per second at 200, 300 and 400 °C": {"ωB97M-V": [-7.2, -3.5, -0.9], "PBE0-D3(BJ)": [-8.4, -4.5, -1.8], "r²SCAN-D4": [-7.6, -3.8, -1.2], "ωB97M(2)": [-7.8, -4.0, -1.3]}}, "AlH3(N(CH3)3)": {"fastest_at_400_°C": "AlH3(N(CH3)3) → AlH3 + N(CH3)3", "log10 of a ceiling on the calculated channels' forward rate per second at 200, 300 and 400 °C": {"ωB97M-V": [2.3, 4.2, 5.3], "PBE0-D3(BJ)": [2.3, 4.2, 5.3], "r²SCAN-D4": [2.0, 4.1, 5.2], "ωB97M(2)": [2.2, 4.2, 5.3], "CCSD(T)": [2.1, 4.1, 5.3]}}}}, "simulated_growth": {"about": "Simulated every 25 °C. Growth is the metal's atoms a nm² in the last cycle, and counts from 0.15. It's unlimited, as in chemical vapour deposition, if it's over 30 or if a dose of the precursor by itself still deposits over a quarter as much after 200 to 1,900 s of it, on the shared steps, which lack any traps or routes that this cycle's add. That deposit may then still be changing, by tenfold or more. What one reactant deposits otherwise is named at about that share, and etching is a net loss of the metal. Such rates assume an endless supply of gas. Self-limited growth needn't be saturated, since the cycle may clear the residues that stop a reactant by itself. A window is where growth is self-limited, the metal's share of the deposit is within 9 at.% of the film's, the precursor doesn't go on depositing with its residues, and no foreign solid is named. One is named only if it's favoured at the end of every dose (in unlimited growth, of the precursor's), among the elements and the incomplete set of compounds, nearly all binary, that were calculated. The face also has to hold over one atom a nm² of each of its foreign elements, even if only in whole ligands, so a solid may be favoured within a window too. Of several, the one that gains most for each of its atoms is named, though another may be more stable. All four functionals put every checked deposition from a halide, a carbonyl or RuO4 too far uphill, by about half of its enthalpy's mean size, so a lack of growth, or etching, may be false even where they agree.", "doubt": "The precursor's carbon has no sink in the model's main runs, so any that stays shuts the face, and limits the growth by assumption. A lack of deposition by the precursor alone, or a window's upper end, is therefore no sign that it's stable. In the other limit, if its carbon can also become graphite with no barrier, which may be too easy, the precursor alone still stops up to 650 °C in rev-vdW-DF2. Other residues, or fragments that don't reach bare C, can still shut the face, so that is no sign of stability either. Near or below the simulated amounts of O*, DFT's layers rebuild the face or react, so their saturation is unsure, and a real face may go on reacting.", "rev-vdW-DF2": {"outcomes": {"50 to 650 °C": "the cycles deposit an excess of the co-reactant's metal, with solid Al2O3 favoured; the co-reactant by itself, from the clean face, goes on depositing its own metal"}, "°C": [100, 150, 200, 250, 300, 350, 400], "Ti in a cycle": [0.0082, 0, 0, 0, 0, 0, 0], "Al in a cycle": [600000, 3000000, 11000000, 12000000, 12000000, 11000000, 11000000], "Ti from the precursor alone, with no sink for its carbon": [0, 0, 0, 0, 0, 0, 0], "Ti from the precursor alone, if its residues can form solids, and its carbon graphite, with no barrier": [0, 0.016, 0.011, 0.0085, 0.0091, 0.009, 0.008], "atoms from AlH3(N(CH3)3) alone, in one dose after a long exposure of the clean face": [700000, 7500000, 13000000, 12000000, 110, 1900, 25000], "still_changing_in_the_last_cycle": "125 °C", "C left in broken ligands by its first dose": [3.2, 1.6, 0.22, 0.18, 0.49, 0.95, 1.5]}, "r²SCAN+rVV10": {"outcomes": {"50 to 650 °C": "the cycles deposit an excess of the co-reactant's metal, with solid Al2O3 favoured; the co-reactant by itself, from the clean face, goes on depositing its own metal"}, "°C": [100, 150, 200, 250, 300, 350, 400], "Ti in a cycle": [0, 0, 0, 0, 0, 0, 0], "Al in a cycle": [20000, 360000, 2100000, 8500000, 12000000, 11000000, 11000000], "Ti from the precursor alone, with no sink for its carbon": [0, 0.029, 0, 0, 0, 0, 0], "Ti from the precursor alone, if its residues can form solids, and its carbon graphite, with no barrier": [0, 0.014, 0, 0, 0.0054, 0.0053, 0.0054], "atoms from AlH3(N(CH3)3) alone, in one dose after a long exposure of the clean face": [23000, 360000, 3200000, 670, 92, 150, 540], "still_changing_in_the_last_cycle": "150 °C", "C left in broken ligands by its first dose": [3.4, 1.1, 0.31, 0.18, 0.27, 0.59, 1.1]}, "optB88-vdW": {"outcomes": {"50 to 650 °C": "the cycles deposit an excess of the co-reactant's metal, with solid Al2O3 favoured; the co-reactant by itself, from the clean face, goes on depositing its own metal"}, "°C": [100, 150, 200, 250, 300, 350, 400], "Ti in a cycle": [0.019, 0, 0, 0, 0, 0, 0], "Al in a cycle": [490000, 1900000, 4400000, 8500000, 11000000, 11000000, 11000000], "Ti from the precursor alone, with no sink for its carbon": [0, 0, 0, 0, 0, 0, 0], "Ti from the precursor alone, if its residues can form solids, and its carbon graphite, with no barrier": [0, 0.019, 0.006, 0, 0, 0, 0], "atoms from AlH3(N(CH3)3) alone, in one dose after a long exposure of the clean face": [490000, 5500000, 13000000, 320000, 74, 40, 420], "still_changing_in_the_last_cycle": "75 to 125 °C", "C left in broken ligands by its first dose": [4.6, 4.6, 0.1, 0.03, 0.1, 0.27, 0.55]}, "RPBE": {"outcomes": {"50 to 650 °C": "the cycles deposit an excess of the co-reactant's metal; the co-reactant by itself, from the clean face, goes on depositing its own metal"}, "°C": [100, 150, 200, 250, 300, 350, 400], "Ti in a cycle": [0, 0, 0, 0, 0, 0, 0], "Al in a cycle": [320000, 1000000, 1700000, 1900000, 1600000, 1100000, 720000], "Ti from the precursor alone, with no sink for its carbon": [0, 0, 0, 0, 0, 0, 0], "Ti from the precursor alone, if its residues can form solids, and its carbon graphite, with no barrier": [0, 0, 0, 0, 0, 0, 0], "atoms from AlH3(N(CH3)3) alone, in one dose after a long exposure of the clean face": [320000, 1000000, 1700000, 1900000, 1600000, 1100000, 720000], "C left in broken ligands by its first dose": [0, 0, 0, 0, 0, 0, 0]}, "rev-vdW-DF2, if every adsorbate crowds every other": {"50 to 650 °C": "the cycles deposit an excess of the co-reactant's metal, with solid Al2O3 favoured; the co-reactant by itself, from the clean face, goes on depositing its own metal"}}, "one_simulated_cycle": {"about": "Cycle 100 of rev-vdW-DF2's simulation at 400 °C, on each nm². Only the largest amounts are given.", "doses": [{"dose": "Ti(CH3CH(CH3)O)4", "gases_given_off_less_taken_up": {}, "left_after_its_purge": {"O*": 19, "Al*": 9.4}, "change_in_solids": {"Al(s)": 0.06}}, {"dose": "AlH3(N(CH3)3)", "gases_given_off_less_taken_up": {"H2(g)": 16000000, "AlH3(N(CH3)3)(g)": -11000000, "N(CH3)3(g)": 11000000, "AlH3(g)": 1.2}, "left_after_its_purge": {"O*": 19, "Al*": 9.4}, "change_in_solids": {"Al(s)": 11000000}}]}, "simulated_window_up_to_400_°C": {"rev-vdW-DF2": "none", "r²SCAN+rVV10": "none", "optB88-vdW": "none", "RPBE": "none", "agreement": "No functional has one.", "rev-vdW-DF2, if every adsorbate crowds every other": "none"}}